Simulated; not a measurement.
{"fragment": "SiI2OCH3", "formula": "SiCH3OI2", "face": "HfSi(210)", "about": "Part of a network of reactions for the thermal atomic layer deposition of HfSi on itself. The slab was cut from the crystal at rev-vdW-DF2's lattice (a = 6.878, b = 3.778, c = 5.234 Å), and is 6.0 Å thick, with its lowest 42% of atoms held and Si outermost. In rev-vdW-DF2 it had the lowest surface energy of 39 endings of 9 low-index faces that aren't polar, each in its smallest cell, at chemical potentials midway between those of the film's equilibria with its two neighbouring solids. In rev-vdW-DF2's tests of this slab with Cl, CO and an adatom, a finer k-mesh than the energies' moved an energy of adsorption by up to 0.004 eV (0.2%), a wider cell (where the site was the same) by 0.009 eV (0.5%), and more held layers by 0.07 eV (4.1%), where the percentages are of those energies' mean size.", "method": "Plane-wave PAW DFT. rev-vdW-DF2 made the structures and vibrations, from starts that learned potentials proposed, and r²SCAN+rVV10, optB88-vdW and RPBE are single points on those structures. optB88-vdW is close kin to rev-vdW-DF2, so their agreement shows little, and RPBE has no dispersion, so it binds large fragments too weakly. A star marks what is adsorbed. Each fragment is alone in its cell on a clean face, where a film that grows is crowded and rough. Energies are electronic, with no zero-point energy unless they say so. The slab is Hf24Si24, with its lowest 20 atoms held, in a cell of 1.07 nm² by 25 Å, with a dipole correction. Its k-mesh is 2×2 shifted for structures and 3×3 for energies, which are extrapolated from a Gaussian smearing of 0.2 eV. Each energy had a search for lower electronic states. rev-vdW-DF2's also tested for a magnet, and the other methods have spin only where it found one. Free molecules and solids were relaxed in rev-vdW-DF2 too, in cells and meshes of their own, and each method has one cutoff for them and the slab. Atoms count as bonded within 1.22 times the sum of their covalent radii plus 0.1 Å, and hollows of different stacking aren't told apart. Wavenumbers are with the slab held still, so by the reduced mass the stretch of a bond to one of its atoms is too low, by up to about half where that atom is much the lighter.", "search": "The learned potential PET-MAD relaxed 112 starts, which were made by docking it at random sites. It then tried 96 changes to the lowest. Another learned potential relaxed 144 more starts. DFT relaxed 5 of the proposed structures.", "known_errors": ["Against 9 binding energies of H, O and small molecules on Ru, Rh and Ir, derived from measurements, the mean absolute error was 0.33 eV (29% of the mean size) in rev-vdW-DF2, 0.49 (43%) in r²SCAN+rVV10, 0.33 (29%) in optB88-vdW and 0.29 (25%) in RPBE. In rev-vdW-DF2, all of them were too strong. RPBE's error is mostly that of NH₃ and two alkanes, which it binds too weakly or not at all. In rev-vdW-DF2, 7 differences between them of over 0.2 eV (0.61 on average) were 25% off, and 100% had the right sign. So rev-vdW-DF2 missed our pass mark (0.2 eV and 25%, with differences under 50% off and 85% right in sign). Trends between faces are barely tested. No measured case had a halogen, a precursor or a large ligand, or was on Mo or a compound.", "A random 75 early fragments were searched again, about three times as hard and from another seed. In rev-vdW-DF2 that found a state over 0.1 eV lower (3% of a mean formation energy) in 6 of them, by at most 0.8 eV. The larger ones among them had had about 50 to 65 starts on PET-MAD, where later ones have 112."], "first_starts_that_became_something_else_on_PET-MAD": {"SiIOCH3* + I*": 53, "SiOCH3* + 2 I*": 21}, "formation_energy_eV": {"reaction": "CH4(g) + H2O(g) + SiH4(g) + 2 HI(g) → SiI2OCH3* + 4.5 H2(g)", "rev-vdW-DF2": -3.55, "r²SCAN+rVV10": -3.51, "optB88-vdW": -3.71, "RPBE": -1.77, "range": "1.94 eV, 62% of their mean size (0.20 eV without RPBE)", "signs": "agree"}, "in_rev-vdW-DF2": {"bonded": "O to 1 Hf; Si to 2 Hf; I to 1 Hf", "bonds_to_the_slab_Å": {"O5–Hf(s)": [2.24], "Si6–Hf(s)": [2.63, 3.13], "I8–Hf(s)": [3.0]}, "own_bonds_Å": {"C1–H2": 1.1, "C1–H3": 1.1, "C1–H4": 1.1, "C1–O5": 1.45, "O5–Si6": 1.76, "Si6–I7": 2.54, "Si6–I8": 2.82}, "bader_charge_e": -0.78, "bader_charges_e": {"C1": 0.43, "H2": 0.04, "H3": 0.04, "H4": 0.04, "O5": -1.36, "Si6": 0.97, "I7": -0.47, "I8": -0.47}, "work_function_eV": {"clean": 4.4, "with_it": 4.58}, "d_band_centre_of_the_bonded_atoms_when_clean_eV": 1.4, "largest_move_of_a_slab_atom_Å": 0.19, "wavenumbers_cm-1": "26 31 43 57 71 90 94 123 155 175 190 243 324 420 530 970 1128 1153 1415 1432 1435 2939 3024 3040", "poses_and_their_eV_above_it_on_the_structures_mesh": [["O to 1 Hf; Si to 2 Hf; I to 1 Hf", 0.0], ["O to 1 Hf; Si to 2 Hf; I to 1 Hf", 0.02], ["Si to 1 Hf; I to 1 Hf (×2)", 0.02], ["O to 1 Hf; Si to 1 Hf and 1 Si; I to 1 Hf (×2)", 0.15], ["O to 1 Hf; Si to 2 Hf and 1 Si; I to 2 Hf (×2)", 0.2]], "structure_Å": "C1 0.00 0.00 2.96; H2 0.18 -1.08 2.93; H3 -1.08 0.20 2.89; H4 0.42 0.44 3.87; O5 0.66 0.59 1.81; Si6 1.24 2.25 1.63; I7 2.78 2.43 3.65; I8 -1.02 3.62 2.61; Hf(s) 0.95 -0.24 -0.25; Hf(s) 1.63 2.95 -0.87; Hf(s) -1.40 4.35 -0.27"}, "run_times": ["a search for a fragment's poses with the learned potential PET-MAD (56 atoms): 402 s on 16 vCPUs (AMD EPYC).", "relaxations with a learned potential, and not DFT (56 atoms): 20 s on one shared H100.", "rev-vdW-DF2 relaxation of a slab, 6 runs (48 to 56 atoms): 69 to 530 s each on 16 vCPUs (AMD EPYC, Intel Xeon).", "rev-vdW-DF2 single point on a slab, with a search for lower electronic states, 3 runs (48 to 56 atoms): 46 to 207 s each on 16 vCPUs (AMD EPYC).", "r²SCAN+rVV10 single point on a slab, with a search for lower electronic states, 2 runs (48 to 56 atoms): 94 to 107 s each on 16 vCPUs (AMD EPYC).", "optB88-vdW single point on a slab, with a search for lower electronic states, 2 runs (48 to 56 atoms): 55 to 96 s each on 16 vCPUs (Intel Xeon).", "RPBE single point on a slab, with a search for lower electronic states, 2 runs (48 to 56 atoms): 26 to 33 s each on 16 vCPUs (AMD EPYC).", "rev-vdW-DF2 force constants of an adsorbate by finite differences in the DFT code, 2 runs (56 atoms): 285 to 671 s each on 16 vCPUs (AMD EPYC, Intel Xeon)."]}